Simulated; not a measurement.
{"formula": "Ba4RhAsI2", "space_group": "P2/m", "property": "electric field gradients and quadrupole couplings", "method": {"name": "r²SCAN+rVV10", "program": "dft", "known_error": "In our tests on 74 crystals, 83 quadrupole couplings of various elements lay typically 10% from the measured ones, and within 25% four times in five, though small ones can be far off."}, "notes": ["The gradients are for atoms at rest. Vzz is the tensor's principal value of largest size. A coupling is the size of eQVzz/h, for the isotope's tabulated quadrupole moment Q (Stone, IAEA, INDC(NDS)-0833, 2021). A site's number counts its element's sites in the structure's order.", "Spin–orbit coupling is left out, which can move the gradients at and beside I. In our tests it moved some heavy elements' by next to nothing, and Bi's in Bi₂Se₃ by over half."], "caution": "The crystal's structure or ground state is in some doubt; see the notes after the results.", "values": {"sites": {"Ba1": {"Vzz_1e21_V_per_m2": 6.37, "asymmetry": 0.36, "isotope": "137Ba", "quadrupole_coupling_size_MHz": 36.3, "highest_NQR_line_MHz": 18.6}, "Ba2": {"Vzz_1e21_V_per_m2": -5.09, "asymmetry": 0.14, "isotope": "137Ba", "quadrupole_coupling_size_MHz": 29.0, "highest_NQR_line_MHz": 14.6}, "Rh": {"Vzz_1e21_V_per_m2": -1.47, "asymmetry": 0.24}, "As": {"Vzz_1e21_V_per_m2": 4.21, "asymmetry": 0.02, "isotope": "75As", "quadrupole_coupling_size_MHz": 31.6, "highest_NQR_line_MHz": 15.8}, "I1": {"Vzz_1e21_V_per_m2": 3.1, "asymmetry": 0.73, "Vzz_axis": "at 50° to its shortest bond (to Ba)", "isotope": "127I", "quadrupole_coupling_size_MHz": 51.6, "highest_NQR_line_MHz": 14.3}, "I2": {"Vzz_1e21_V_per_m2": 2.94, "asymmetry": 0.51, "Vzz_axis": "at 40° to its shortest bond (to Ba)", "isotope": "127I", "quadrupole_coupling_size_MHz": 48.9, "highest_NQR_line_MHz": 14.0}}}, "structure": {"cell": {"a": 8.074, "b": 4.686, "c": 8.704, "beta": 108.13}, "sites": [["Ba", "2m", 0.2531, 0, 0.8009], ["Ba", "2n", 0.2271, 0.5, 0.1985], ["Rh", "1a", 0, 0, 0], ["As", "1e", 0.5, 0.5, 0], ["I", "1f", 0, 0.5, 0.5], ["I", "1g", 0.5, 0, 0.5]], "relaxed_in": "r²SCAN+rVV10", "starting_structure": "a calculated one from the Alexandria database"}, "ground_state": {"method": "r²SCAN+rVV10", "program": "dft", "energy_above_hull_meV_per_atom": 0, "magnetic_order": "none"}, "notes_on_the_results": {"notes": ["By Löwdin's projections, I1's p orbital along the axis of Vzz holds 1.74 electrons, and the two across it 1.79 each on average; I2's p orbital along the axis of Vzz holds 1.75 electrons, and the two across it 1.79 each on average. These counts move charge from anions to cations, so they compare only between sites with like neighbours, and to about 0.03 electron. In our tests an imbalance of under 0.2 electron followed the gradient poorly.", "The remaining notes are on the crystal's structure and ground state.", "In our tests on compounds of Rh, Ir, Pd, Pt or Au with oxygen or a halogen, so narrow a gap in r²SCAN+rVV10 was typically 45 to 65% narrower than HSE06's, which may itself be too wide."]}, "run_times": {"this_property": ["r²SCAN+rVV10 single point with electric field gradients (8 atoms, 140 k-points): 58 s on 4 vCPUs (Intel Xeon).", "r²SCAN+rVV10 single point (8 atoms, 140 k-points): 68 s on 4 vCPUs (Intel Xeon).", "Together these used 8.4 vCPU-minutes."]}}